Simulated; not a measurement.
{"formula": "La9Ru2Ir4", "space_group": "P-3c1", "property": "Mössbauer parameters", "of": {"nucleus": "99Ru"}, "method": {"name": "r²SCAN", "program": "dft", "known_error": "In our tests its isomer shifts missed 11 measured ones by 0.06 mm/s on average, of a range of 1.9."}, "notes": ["The parameters are for atoms at rest. Velocities are for the γ ray of 89.4 keV. The coupling is eQVzz, for the excited level's tabulated quadrupole moment Q of +231 mb (Stone, IAEA, INDC(NDS)-0833, 2021).", "The isomer shift is against Ru metal, from the density at the nucleus by a straight line that is fitted to the measured shifts of 11 sites. Four of those are complex ions, which we calculated in salts of our own choice. We haven't compared this nucleus's calculated couplings with measured ones.", "Spin–orbit coupling is left out, which can move the gradients at and beside Ir. In our tests it moved some heavy elements' by next to nothing, and Bi's in Bi₂Se₃ by over half."], "structure": {"cell": {"a": 7.243, "c": 19.478}, "sites": [["La", "6f", 0.3261, 0, 0.25], ["La", "12g", -0.0016, 0.3324, 0.5842], ["Ru", "4c", 0, 0, 0.1697], ["Ir", "4d", "1/3", "2/3", 0.334], ["Ir", "4d", "1/3", "2/3", 0.4995]], "relaxed_in": "r²SCAN", "starting_structure": "a calculated one from the Alexandria database"}, "values": {"sites": {"Ru": {"isomer_shift_mm_per_s": 0.09, "quadrupole_coupling_mm_per_s": -0.45, "Vzz_1e21_V_per_m2": -5.86, "asymmetry": 0, "Vzz_axis": "along c (towards a neighbouring Ru)"}}}, "ground_state": {"method": "r²SCAN", "program": "dft", "energy_above_hull_meV_per_atom": 36, "magnetic_order": "none"}, "notes_on_the_results": {"notes": ["By Löwdin's projections, Ru's d orbitals hold 7.62 electrons, and dxy + dx²−y² − (dxz + dyz)/2 − dz² is +0.08, with z along the axis of Vzz. These counts move charge from anions to cations, so they compare only between sites with like neighbours, and to about 0.03 electron. A positive imbalance makes Vzz more positive, but uneven p orbitals, which aren't counted, often outweigh it."]}, "run_times": {"this_property": ["r²SCAN single point with electric field gradients, 2 runs (30 atoms): 35 s (72 k-points) and 41 s (144 k-points) on 16 vCPUs (Intel Xeon).", "r²SCAN single point (30 atoms, 144 k-points): 72 s on 16 vCPUs (Intel Xeon).", "Together these used 39 vCPU-minutes."]}}